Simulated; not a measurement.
{"formula": "Mo5As4", "space_group": "I4/m", "property": "surface energy and work function", "of": {"face": "(3 1 0)", "termination": "As, with Mo at 0.22 Å, As at 1.03 Å and Mo at 1.94 Å beneath it as cut"}, "method": {"name": "r²SCAN on a slab", "program": "dft", "known_error": "In our r²SCAN tests, work functions were 0.2 eV too low on average and up to 0.7 (37 faces of 16 crystals), and five elements' mean surface energies within 21% of measurement; compounds' are untested."}, "notes": ["The surface stress is rough: in our test on one face of a metal, it went from 0.8 to 1.9 N/m with the mesh and the thickness.", "The cut isn't flat, but goes round some atoms.", "The cut breaks 12.0 Mo–As (2.49 Å) and 12.0 Mo–Mo (3.14 Å) bonds per nm², for the two new faces together.", "The slab is bare and stoichiometric. A learned potential (PET-OMat) chose its cut and starting positions, from which r²SCAN relaxed it. A reconstruction may have been missed, and no other thickness was tried."], "caution": "The crystal's structure or ground state is in some doubt; see the notes after the results.", "structure": {"cell": {"a": 9.619, "c": 3.296}, "sites": [["Mo", "2a", 0, 0, 0], ["Mo", "8h", 0.2989, 0.38, 0], ["As", "8h", 0.0579, 0.2847, 0]], "relaxed_in": "r²SCAN", "starting_structure": "a calculated one from the Materials Project", "slab": {"atoms": 36, "thickness_A": 12.2, "surface_cell": {"a": 3.3, "b": 15.3, "gamma": 83.8}}}, "values": {"surface_energy_J_per_m2": 1.36, "work_function_eV": 4.52, "tensile_surface_stress_averaged_over_directions_N_per_m": 0.3, "outer_atoms_move_out_from_slab_middle_A": {"As": 0.2}}, "ground_state": {"method": "r²SCAN", "program": "dft", "energy_above_hull_meV_per_atom": 0, "magnetic_order": "none"}, "notes_on_the_results": {"notes": ["The remaining notes are on the crystal's structure and ground state.", "Learned potentials relaxed some other structures of this formula and put them higher, and DFT didn't calculate them, so one may still be lower."]}, "run_times": {"this_property": ["The learned potential PET-OMat, first guess at the structure, which DFT may not use (9 atoms): 8 s on 4 vCPUs (AMD EPYC).", "The learned potential PET-OMat, screening and relaxations of candidate slabs, 3 runs (at most 112 atoms): from 41 s (1 face) to 4.0 min (14 faces) on 16 vCPUs, summing to 5.4 min.", "r²SCAN relaxation in a fixed cell, 3 runs (cell with vacuum): from 38 s (18 atoms, 66 k-points, 7 steps) to 2.4 min (36 atoms, 33 k-points, 10 steps) on 16 vCPUs (AMD EPYC), summing to 4.1 min.", "r²SCAN single point, 6 runs: from 31 s (18 atoms, 136 k-points, cell with vacuum) to 68 s (36 atoms, 68 k-points, cell with vacuum) on 16 vCPUs (AMD EPYC), summing to 4.0 min.", "Together these used 3.6 vCPU-hours.", "These runs were for 3 cuts of its faces together."]}}